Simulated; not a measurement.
{"formula": "CaPb3", "space_group": "Pm-3m", "property": "Seebeck coefficient against doping and temperature", "of": {"carriers": "electrons"}, "method": {"name": "Boltzmann equation at a constant relaxation time, on r²SCAN's bands with spin–orbit coupling", "program": "The DFT code and BoltzTraP2 26.3.1", "known_error": "In our tests on six undoped semimetals at 300 K, it had the wrong sign in four, and missed the measured coefficients by 9 to 177 μV/K. In later tests with the DFT code on ScAs and WSi₂, whose bands overlap by over 1 eV, it had the right signs, and missed their small coefficients by up to 7 μV/K. Our only test on a doped crystal whose bands overlap by over 0.1 eV in r²SCAN was Cu₃SbSe₄, which is really a semiconductor, and there it missed measured coefficients by up to 340 μV/K."}, "notes": ["Each mass is that of one parabolic band with as many electrons and the same conductivity or Seebeck coefficient. Those are of the electrons alone, and count the undoped crystal's own among them.", "While one sign of carrier conducts, the coefficient depends on how the relaxation time changes with energy, and not on its length. The second set of values has scattering in proportion to the density of states, which in doped crystals missed measurements by more, nearly always falling short, and sometimes had the wrong sign. Among undoped semimetals it had the measured sign in CoSi, NbP, NbAs, TaAs and ScAs, but on r²SCAN's bands not in Fe₂VAl.", "Doping only moves the Fermi level in the static crystal's bands, which is crude at 10²¹ per cm³. Phonon drag and polarons are left out, and whether the crystal can be so doped or so heated isn't calculated."], "caution": "Some of these results are doubtful; see the notes after them.", "structure": {"cell": {"a": 4.914}, "sites": [["Ca", "1a", 0, 0, 0], ["Pb", "3c", 0, 0.5, 0.5]], "relaxed_in": "r²SCAN", "starting_structure": "a measured one from the Crystallography Open Database"}, "values": {"net_doping_per_cm3": [1e+18, 1e+19, 1e+20, 1e+21], "seebeck_coefficient_microvolt_per_K": {"300 K": [-16, -16, -18, -34], "600 K": [-27, -28, -30, -46], "900 K": [-23, -23, -25, -41]}, "seebeck_coefficient_with_scattering_by_density_of_states_microvolt_per_K": {"300 K": [8, 8, 10, 21], "600 K": [12, 12, 13, 19], "900 K": [11, 11, 11, 12]}, "conductivity_over_relaxation_time_1e18_per_ohm_m_s": {"300 K": [260, 260, 270, 350], "600 K": [280, 280, 290, 350], "900 K": [310, 310, 310, 360]}, "undoped_seebeck_coefficient_microvolt_per_K": {"300 K": -16, "600 K": -27, "900 K": -23}, "undoped_seebeck_coefficient_with_scattering_by_density_of_states_microvolt_per_K": {"300 K": 8, "600 K": 12, "900 K": 11}, "undoped_conductivity_over_relaxation_time_1e18_per_ohm_m_s": {"300 K": 260, "600 K": 280, "900 K": 310}, "undoped_carriers_of_each_sign_per_cm3": {"300 K": 1.1e+21, "600 K": 1.1e+21, "900 K": 1.3e+21}, "fermi_level_above_the_conduction_band_bottom_eV": {"300 K": [0.51, 0.51, 0.52, 0.6], "600 K": [0.5, 0.5, 0.51, 0.58], "900 K": [0.48, 0.49, 0.49, 0.56]}, "conductivity_mass_in_electron_masses": {"300 K": [0.17, 0.17, 0.17, 0.2], "600 K": [0.18, 0.18, 0.18, 0.21], "900 K": [0.2, 0.2, 0.2, 0.23]}, "seebeck_mass_in_electron_masses": {"300 K": [1.1, 1.1, 1.1, 2.3], "600 K": [1.4, 1.4, 1.5, 1.9], "900 K": [1.5, 1.5, 1.5, 1.6]}, "highest_power_factor_over_relaxation_time_1e10_W_per_m_K2_s": {"300 K": 39, "600 K": 73, "900 K": 61}, "doping_at_that_power_factor_per_cm3": {"300 K": 1e+21, "600 K": 1e+21, "900 K": 1e+21}, "seebeck_coefficient_at_that_power_factor_microvolt_per_K": {"300 K": -34, "600 K": -46, "900 K": -41}, "overlap_of_these_bands_eV": 2.39}, "ground_state": {"method": "r²SCAN", "program": "dft", "energy_above_hull_meV_per_atom": 0, "magnetic_order": "none"}, "notes_on_the_results": {"notes": ["The undoped crystal's own electrons and holes change the coefficient by 10 μV/K or more up to 10²⁰ per cm³ at 300 K, up to 10²¹ at 600 K and up to 10²¹ at 900 K, and the second set's often at heavier doping and lower temperature too. Those values hang on the overlap, and on giving electrons and holes the same relaxation time. r²SCAN can close a real gap. HSE06 gives these bands no gap.", "The bands have an overlap of 2.39 eV, against an overlap of 2.39 eV without spin–orbit coupling. A narrow gap or an overlap can change much with the method, and these results with it.", "Within 0.3 eV of their bottom, the conduction bands have minima at X (3 valleys) and at a point near k = (0.49, 0.44, 0) (3 valleys, 0.27 eV higher). Here k is in the reciprocal axes of the conventional cell. Valleys with a barrier of under 15 meV between them count as one.", "BoltzTraP2 interpolated the bands from 666 k-points that symmetry leaves distinct, and misses further points in and around the overlap by about 7 meV.", "If the real crystal has a gap, even HSE06 may leave it too narrow or closed, since the structure was relaxed without one, which can move the bonds that set it.", "The undoped values hang on the overlap, and the coefficient above all on the assumption that electrons and holes have the same relaxation time. At 300, 600 and 900 K the two sets disagree even in its sign, so the bands alone don't settle it.", "The highest power factor is sought among the dopings of 10¹⁷ to 10²¹ per cm³ that give the coefficient the carriers' own sign, and leave the Fermi level within 0.5 eV of the overlap. At 300, 600 and 900 K it is still rising at one of those limits. At 300, 600 and 900 K its coefficient is under 100 μV/K in size, so the carriers' own conduction of heat would leave a poor thermoelectric.", "The remaining notes are on the crystal's structure and ground state.", "Learned potentials relaxed some other structures of this formula and put them higher, and DFT didn't calculate them, so one may still be lower."]}, "run_times": {"this_property": ["r²SCAN+SOC single point with band energies (4 atoms, 500 k-points, bands at 28 k-points): 12 s on 4 vCPUs (AMD EPYC).", "r²SCAN+SOC single point with band energies, 3 runs (4 atoms, 500 k-points): from 9 s (bands at 255 k-points) to 15 s (bands at 265 k-points) on 16 vCPUs (AMD EPYC), summing to 37 s.", "BoltzTraP2, band interpolation and Boltzmann transport (4 atoms, 11 bands, 666 irreducible k-points): 24 s on 4 vCPUs (AMD EPYC).", "BoltzTraP2, band interpolation and search for valleys (4 atoms, 11 bands, 666 irreducible k-points): 21 s on 4 vCPUs (AMD EPYC).", "Together these used 14 vCPU-minutes."]}}